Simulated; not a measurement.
{"formula": "V2Se3", "space_group": "P2_1/m", "property": "electric field gradients and quadrupole couplings", "method": {"name": "r²SCAN", "program": "dft", "known_error": "In our tests on 74 crystals, none a known magnet or with a U, 83 quadrupole couplings lay typically 10% from the measured ones, but small ones can be far off, and in four salts with nearly degenerate d orbitals Fe's Mössbauer splittings were mostly 1.6 to 3 times too large."}, "notes": ["The gradients are for atoms at rest. Vzz is the tensor's principal value of largest size. A coupling is the size of eQVzz/h, for the isotope's tabulated quadrupole moment Q (Stone, IAEA, INDC(NDS)-0833, 2021). A site's number counts its element's sites in the structure's order.", "The gradients are those of the magnetic state, whose order, uneven filling of the orbitals or slight distortion can give a site a gradient or an asymmetry that the structure's symmetry forbids. Where it makes a site's atoms differ, the largest is given. An NQR line leaves out the hyperfine field of that order, which would split it.", "The remaining notes are on the crystal's structure and ground state.", "r²SCAN can give a metal moments that are too large, or that the real one lacks, and can choose the wrong order.", "r²SCAN's large moments on V made several metals' volumes over 5% too large in our tests."], "caution": "Some of these results are doubtful; see the notes after them.", "values": {"sites": {"V1": {"Vzz_1e21_V_per_m2": 2.74, "asymmetry": 0.61, "Vzz_axis": "at 26° to its shortest bond (to Se)", "isotope": "51V", "quadrupole_coupling_size_MHz": 3.45, "highest_NQR_line_MHz": 0.709}, "V2": {"Vzz_1e21_V_per_m2": 2.99, "asymmetry": 0.39, "Vzz_axis": "towards a neighbouring Se", "isotope": "51V", "quadrupole_coupling_size_MHz": 3.77, "highest_NQR_line_MHz": 0.794}, "Se1": {"Vzz_1e21_V_per_m2": 6.21, "asymmetry": 0.6}, "Se2": {"Vzz_1e21_V_per_m2": -8.46, "asymmetry": 0.13}, "Se3": {"Vzz_1e21_V_per_m2": -3.77, "asymmetry": 0.1}}}, "structure": {"cell": {"a": 6.329, "b": 3.648, "c": 8.92, "beta": 103.43}, "sites": [["V", "2e", 0.1126, 0.25, 0.143], ["V", "2e", 0.2931, 0.25, 0.5048], ["Se", "2e", 0.5211, 0.25, 0.3183], ["Se", "2e", 0.7433, 0.25, -0.002], ["Se", "2e", 0.9645, 0.25, 0.6541]], "relaxed_in": "r²SCAN", "starting_structure": "a calculated one from the Open Quantum Materials Database"}, "ground_state": {"method": "r²SCAN", "program": "dft", "energy_above_hull_meV_per_atom": 12, "magnetic_order": "ferrimagnetic", "kind_of_order_is_decided_in_this_method": false}, "notes_on_the_results": {"notes": ["By Löwdin's projections, V1's d orbitals hold 3.75 electrons, and dxy + dx²−y² − (dxz + dyz)/2 − dz² is +0.20, with z along the axis of Vzz; V2's d orbitals hold 3.74 electrons, and dxy + dx²−y² − (dxz + dyz)/2 − dz² is +0.21, with z along the axis of Vzz. These counts move charge from anions to cations, so they compare only between sites with like neighbours, and to about 0.03 electron. A positive imbalance makes Vzz more positive, but uneven p orbitals, which aren't counted, often outweigh it.", "At Se1, Se2 and Se3, a coarser mesh of k-points may change the gradient by up to a quarter, or by 0.04 × 10²¹ V/m² where it is small.", "The remaining notes are on the crystal's structure and ground state.", "Another structure of this formula, one built by analogy in space group P-1, lies 8 meV per atom below the crystal.", "Its opposed V moments are equal, as in an antiferromagnet, and it counts as ferrimagnetic only because no symmetry relates their sites.", "The ground state's bands, in r²SCAN, touch or overlap only slightly, and that functional can close a real gap."]}, "run_times": {"this_property": ["r²SCAN single point with electric field gradients, 2 runs (10 atoms, spin-polarised): 69 s (968 k-points) and 2.3 min (1,950 k-points) on 16 vCPUs (AMD EPYC).", "r²SCAN single point (10 atoms, 432 k-points, spin-polarised): 90 s on 16 vCPUs (AMD EPYC).", "Together these used 80 vCPU-minutes."]}}